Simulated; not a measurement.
{"formula": "As2Te3", "space_group": "C2/m", "property": "relaxed structure and ground state", "method": {"name": "r²SCAN0", "program": "dft", "in_general": "The crystal is relaxed with density functional theory in a plane-wave PAW code, using r²SCAN0, a hybrid of r²SCAN with a quarter of exact exchange, with spin. DFT starts from a learned potential's guess (PET-MAD or PET-OMat) where that lies near the starting structure, and from the starting structure too where the guess goes far. A few collinear magnetic orders are tried wherever a moment survives, and the relaxation keeps the starting symmetry unless such an order lowers it. All this is at 0 K, for perfectly ordered crystals, without zero-point energy, spin–orbit coupling, a Hubbard U or long-range dispersion forces. Here r²SCAN relaxes each crystal first and searches its magnetic orders. r²SCAN0 then relaxes it again on a coarser k-mesh, and its energy is corrected to the usual mesh by the change that r²SCAN shows between the two. In HSE06, where we tested it, that leaves an error of about 2 meV per atom in an insulator, and up to 20 in a metal. Where both functionals give a crystal no moments and a gap of over 0.15 eV, and r²SCAN shows that the coarser mesh displaces its structure, that is corrected in the same way.", "caveats": ["Here k is in the reciprocal axes of the conventional cell. r²SCAN0 is meant for wide gaps. In our tests, those that it put under 5 eV were 0.8 eV too wide on average.", "Spin–orbit coupling, which is left out, may narrow this gap. In our tests on 257 tellurides, pooled over methods from PBE and r²SCAN to hybrids and G₀W₀, it took 0.2 eV off the gap in the median, and up to 0.6."]}, "values": {"volume_Å3_per_atom": 30.99, "density_g_per_cm3": 5.71, "formation_energy_eV_per_atom": 0.031, "band_gap_eV": 1.17, "least_direct_gap_eV": 1.45, "magnetic_order": "none"}, "structure": {"cell": {"a": 15.202, "b": 3.975, "c": 10.268, "beta": 92.62}, "sites": [["As", "4i", 0.1173, 0, 0.4245], ["As", "4i", 0.2906, 0, 0.8603], ["Te", "4i", 0.1353, 0, 0.9738], ["Te", "4i", 0.2718, 0, 0.3274], ["Te", "4i", 0.4603, 0, 0.7127]], "relaxed_in": "r²SCAN0", "starting_structure": "a measured one from the Crystallography Open Database", "before_relaxation": {"space_group": "C2/m", "cell": {"a": 14.337, "b": 4.015, "c": 9.887, "beta": 95.06}, "sites": [["As", "4i", 0.1129, 0, 0.4404], ["As", "4i", 0.299, 0, 0.8592], ["Te", "4i", 0.1253, 0, 0.9637], ["Te", "4i", 0.278, 0, 0.3406], ["Te", "4i", 0.4711, 0, 0.7116]]}}, "measured": ["Measured at 300 K: a = 14.337 Å, b = 4.015 Å, c = 9.887 Å and β = 95.06° (Morin et al., Inorganic Chemistry 54, 9936, 2015; COD 9017478). The relaxed volume is 9.3% larger. In the measured cell, the relaxed fractional coordinates put every atom within 0.18 Å of its measured place."], "notes_on_the_results": {"notes": ["Relaxed As₂Te₃: space group C2/m, 10 atoms in the primitive cell, 30.99 Å³ per atom, 5.71 g/cm³", "Neighbours: As1 has 3 Te (1 at 2.59 and 2 at 2.68 Å). As2 has 6 Te at 2.68 to 3.05 Å. Te1 has 3 As (1 at 2.68 and 2 at 2.82 Å). Te2 has 3 As (1 at 2.59 and 2 at 2.90 Å). Te3 has 3 As (2 at 2.68 and 1 at 3.05 Å, the nearest two 96° apart).", "The strongest bonds, judged by their lengths, form chains, and the shortest contact between those is As–Te at 3.59 Å.", "DFT ends in this structure both from the starting structure and from a learned potential's guess. Those two relaxations were in r²SCAN, from whose result r²SCAN0 went on.", "Formation energy: 0.031 eV per atom, from grey As (space group R-3m) and trigonal Te (space group P3_121).", "Magnetism: no moments.", "r²SCAN had relaxed the crystal to 30.81 Å³ per atom.", "Band gap (r²SCAN0): 1.17 eV, indirect, from a point near k = (0, 0.17, 0) to a point near k = (0.08, 0, 0.36). The least direct gap is 1.45 eV, at a point near k = (0.08, 0, 0.36). Spin–orbit coupling, which is left out, may narrow this gap. In our tests on 257 tellurides, pooled over methods from PBE and r²SCAN to hybrids and G₀W₀, it took 0.2 eV off the gap in the median, and up to 0.6. On this structure r²SCAN's gap is 0.33 eV, and its least direct gap is 0.60 eV. Here k is in the reciprocal axes of the conventional cell. r²SCAN0 is meant for wide gaps. In our tests, those that it put under 5 eV were 0.8 eV too wide on average."]}, "run_times": {"this_calculation": ["r²SCAN single point, 5 runs (10 atoms): from 5 s (36 k-points) to 16 s (192 k-points) on 4 vCPUs (AMD EPYC), summing to 48 s.", "r²SCAN single point (10 atoms, 192 k-points): 9 s on 16 vCPUs (AMD EPYC).", "r²SCAN relaxation, 3 runs (10 atoms): from 11 s (81 k-points, 10 steps) to 27 s (192 k-points, 8 steps) on 16 vCPUs, summing to 57 s.", "r²SCAN relaxation, 3 runs (10 atoms): from 13 s (36 k-points, 7 steps) to 16 s (36 k-points, 9 steps) on 4 vCPUs (AMD EPYC), summing to 43 s.", "r²SCAN0 relaxation (10 atoms, 36 k-points, 8 steps): 2.2 min on 16 vCPUs (AMD EPYC).", "r²SCAN0 single point, 2 runs (10 atoms): 20 s (36 k-points) and 31 s (60 k-points) on 16 vCPUs (AMD EPYC).", "r²SCAN single point with band energies, 2 runs (10 atoms, 80 k-points): 8 s (bands at 55 k-points) and 10 s (bands at 140 k-points) on 16 vCPUs (AMD EPYC).", "r²SCAN single point with band energies, 3 runs (10 atoms, 80 k-points): from 9 s (bands at 20 k-points) to 11 s (bands at 30 k-points) on 4 vCPUs (AMD EPYC), summing to 30 s.", "r²SCAN0 single point with band energies (10 atoms, 60 k-points, bands at 6 k-points): 62 s on 16 vCPUs (AMD EPYC).", "Together these used 95 vCPU-minutes."]}}